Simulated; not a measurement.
{"property": "capture of carriers at a defect's level", "host": "α-Al₂O₃", "formula": "Al2O3", "space_group": "R-3c", "defect": "C on a site of O next to an interstitial H", "symbol": "C_O–H_i", "level": "(-2/-3)", "method": "Every value is calculated by DFT, and not measured, in our plane-wave PAW DFT code. Each is under its method's name: the screened hybrid HSE06; DD-r²SCAN, which is r²SCAN with a share of 1/ε∞ = 0.322 of unscreened exact exchange; the middle-range hybrid HISS; or plain r²SCAN, whose gap is too narrow. The cell has 190 sites, on r²SCAN's lattice, with one mean-value k-point and smooth cutoffs centred on 510 eV (HSE06 and HISS) and 540 eV (DD-r²SCAN and r²SCAN). Each charge's start came from a search of many sites, shapes and spins in r²SCAN and HSE06, on an earlier build, or from further HSE06 relaxations that bettered it. HSE06 relaxed those starts. To find two states that a downhill path joins, one charge's structure is then given the other charge and relaxed. Each method relaxed both states at those spins, and followed each along the line through the minima, with closed shells kept unpolarised. Lower electronic states were searched for at both minima's structures, and not at the other points. The points take a looser SCF tolerance than the default, which moved a test's energy by under 0.2 meV. Where the carrier leaves its orbital on the defect, the difference of the two curves is extended as a straight line. Levels have Kumagai and Oba's correction (Phys. Rev. B 89, 195205), and count from that method's own band edges. The ions beyond the cell are added, as a second vibration that a point charge displaces, to the relaxation energies, Huang–Rhys factors, light, barriers and cross-sections. Cross-sections follow Alkauskas, Yan and Van de Walle (Phys. Rev. B 90, 075202), on each method's anharmonic curves. All take HSE06's electron–phonon coupling with the bands within 26 meV of the edge, uncorrected for the cell's charge, and a point charge's Sommerfeld factor at HSE06's harmonic mean mass. That analysis is by our own code. There is no spin–orbit coupling, dispersion term, vibrational entropy or narrowing of the gap by vibrations.", "lab_check": {"result": "This kind missed most of the marks that were set before it was compared with measurements. Only its levels passed. The figures are HSE06's, mostly for Si, Ge and GaN, and no gate oxide or silicon nitride was checked.", "levels": "Passed in HSE06 and DD-r²SCAN, and missed in the other two. 55 of 57 were found, and missed by 0.13 eV on average (10% of the gap), and by up to 0.67. DD-r²SCAN's missed by 0.13, HISS's by 0.18 and r²SCAN's by 0.28. Differences within a host missed by 0.14 eV, which is 90% of their mean size, though those over 0.2 eV had the right sign in 93% of pairs. The only three in oxides (Ga₂O₃ and ZnO) were all about 0.4 eV too shallow (34 to 71% of their depth). HSE06's gaps of GaN and AlN are 8% too narrow, and the other hybrids' 5 to 16% too wide. Oxides' gaps may be further off.", "relaxation_energies": "Missed. 20 were too large by 0.17 eV on average (53% of the measured mean), as an offset and not a factor, and the other hybrids' were larger still. In GaN about 0.07 eV of that comes from how the measured ones are defined. Changes within a host were good to 28%, and those over 0.1 eV had the right sign in 96% of pairs. Ten phonon energies were 37% too low, largely as they leave out the ions beyond the cell.", "light": "Missed. All 16 energies were too low, by 0.45 eV on average (17%; DD-r²SCAN's missed by 12% and HISS's by 11%) and by up to 1.3 in ZnO, though changes over 0.2 eV within a host all had the right sign. Ten widths in GaN were within 11% on average, but their order was unreliable.", "cross_sections": "Missed badly. 30 of 44 got a value. The 16 that release under three times their relaxation energy were off by a median factor of 10, and by up to 10⁵. The other 14 were off by a median factor of about 6,000, and by up to 10¹⁰ or more, nearly all too low, as were all 7 at attractive centres.", "barriers": "Missed. The cross-sections' own had a value for only 11, which missed by 0.02 eV on average, or as much as their size. Of the 16 classical barriers on the curves, 8 were under 0.1 eV, and the rest were 0.12 to 2.3 eV. So a high barrier or a small cross-section here doesn't show that the real capture is slow."}, "known_error": "A random sample, of 69 levels of 25 defects, was repeated in HSE06 in a cell about twice as large, at one k-point. In gaps over 2 eV the levels moved by 0.3% of the gap on average, the relaxation energies by 1.5% of their mean and the barriers by 5% of theirs. In narrower gaps those were 1.3%, 7% and 27%, the last mostly in a few cases. Cross-sections typically moved under twofold, but at worst by over 10⁵ (in Ge). By the later, fuller set of those repeats, about one in nine distances between the minima, and one in seven Huang–Rhys factors, moved by 10% or more. Searching 26 crossings in all coordinates changed their barriers by about 20% of their mean, and lowered 5 by over 0.1 eV. In a small cell, VASP's HSE06 repeated 172 sums of the two relaxation energies to 0.3% of their mean in the wider gaps, and to 0.5% in the narrower. In one more it ended in another electronic state, and was 55% higher. A barrier that rests on an extended curve is rough. Searching 61 defects again, with three times the random moves, found a lower state at 7 of their 183 stable charges (4%).", "definitions": "Q is the mass-weighted distance along the straight line from the higher charge's minimum (x = 0) to the lower's (x = 1). A charge's relaxation energy is its energy at the other's structure above its own minimum. Its phonon energy is from the cell's curvature along Q about that minimum, and its Huang–Rhys factor counts the phonons in its relaxation. A barrier on the curves is the least classical energy at which the two states meet, with the carrier at its band's edge. Tunnelling or a crossing off the line can make a real activation energy far lower, and a repulsive centre's field adds to it. Marcus's is (released − λ)²/4λ, for the mean relaxation energy λ, where the two are within twofold. A capture is inverted if it releases more than the final charge's relaxation energy. Light's energies are vertical ones, between the level and that band's edge. They're given where they lie in the gap and both charges keep the carrier on the defect, and don't show that it glows. A width is at half height, for a Gaussian. It takes one vibration along the line for all those in the cell, and so is narrower than they would give wherever soft and stiff ones both take part. A cross-section is for direct capture by many phonons alone, into one final structure, and is the coefficient over √(3kT/m), with the density-of-states mass. It leaves out capture through excited or hydrogen-like states, other vibrations, Auger capture and light, so a real one can be far larger. The carrier is taken to be in its band, though many oxides trap holes by themselves. A host's atom between the sites, with an empty site beside it, has sometimes just swung aside by about 1 Å, with its bonds whole. A small v is a vacancy.", "notes_with_values_in_HSE06_unless_they_name_another_method": ["Some of these results are doubtful; see the notes after them."], "band_gap_eV": {"HSE06": 8.11, "DD-r²SCAN": 10.15, "HISS": 9.45, "r²SCAN": 7.15}, "level_above_valence_band_eV": {"HSE06": 6.8, "DD-r²SCAN": 7.89, "HISS": 7.41, "r²SCAN": 6.08}, "distance_between_the_minima_u½Å": {"HSE06": 3.09, "DD-r²SCAN": 3.3, "HISS": 3.24, "r²SCAN": 3.03}, "longest_move_of_an_atom_Å": {"HSE06": 0.65, "DD-r²SCAN": 0.62, "HISS": 0.63, "r²SCAN": 0.61}, "part_of_each_relaxation_energy_from_ions_beyond_the_cell_eV": 0.39, "states": [{"charge": -2, "net_spin_μB": 1, "structure_in_HSE06": "One C lies on a 4-fold site of O, with 1 H at 1.58 Å and 4 Al at 1.86 to 1.93 Å. One H lies between the sites, with 1 C at 1.58 Å, 2 Al at 1.81 to 1.86 Å and 2 O at 2.06 to 2.11 Å. Those two atoms are 1.58 Å apart.", "relaxation_energy_eV": {"HSE06": 2.06, "DD-r²SCAN": 2.1, "HISS": 2.09, "r²SCAN": 1.99}, "phonon_energy_meV": {"HSE06": 43, "DD-r²SCAN": 45, "HISS": 45, "r²SCAN": 43}, "Huang_Rhys_factor": {"HSE06": 42.0, "DD-r²SCAN": 42.0, "HISS": 41.0, "r²SCAN": 41.0}}, {"charge": -3, "net_spin_μB": 0, "structure_in_HSE06": "One C lies on a 4-fold site of O, with 4 Al at 1.81 to 1.90 Å. One H lies between the sites, with 2 Al at 1.56 to 1.57 Å. Those two atoms are 2.38 Å apart.", "relaxation_is_a_rough_one_from_an_extended_curve_in": "r²SCAN", "relaxation_energy_eV": {"HSE06": 2.68, "DD-r²SCAN": 2.93, "HISS": 3.0, "r²SCAN": 2.53}, "phonon_energy_meV": {"HSE06": 45, "DD-r²SCAN": 43, "HISS": 44, "r²SCAN": 45}, "Huang_Rhys_factor": {"HSE06": 54.0, "DD-r²SCAN": 62.0, "HISS": 62.0, "r²SCAN": 51.0}}], "electron_capture": {"reaction": "C_O–H_i(-2) + e⁻ → C_O–H_i(-3)", "centre": "repulsive", "energy_released_eV": {"HSE06": 1.31, "DD-r²SCAN": 2.26, "HISS": 2.04, "r²SCAN": 1.07}, "barrier_on_the_curves_eV": {"DD-r²SCAN": 0.04, "HISS": 0.08}, "Marcus's_barrier_eV": {"HSE06": 0.12, "DD-r²SCAN": 0.01, "HISS": 0.03, "r²SCAN": 0.16}, "absorbed_light_that_frees_the_carrier_eV": {"HSE06": 3.37, "DD-r²SCAN": 4.37, "HISS": 4.13, "r²SCAN": 3.06}, "doubts_on_the_cross_section": "With the coupling at C_O–H_i(-2) instead, HSE06 gives 1.4e-19 cm², though that coupling may be another orbital's.", "direct_multiphonon_cross_section_at_300_K_cm²": {"HSE06": 6.2e-21, "DD-r²SCAN": 1.3e-18, "HISS": 3.5e-19, "r²SCAN": 1.8e-21}, "its_range_among_the_hybrids_in_decades": 2.3, "in_HSE06": {"coupling_eV_per_u½Å": 0.051, "coupling_taken_at": "C_O–H_i(-3)", "Sommerfeld_factor_at_300_K": 0.00023, "coefficient_at_300_K_cm³_per_s": 1.2e-13, "cross_section_cm²": {"150 K": 5.6e-23, "450 K": 8e-20}, "its_activation_energy_near_300_K_eV": 0.18}}, "hole_capture": {"reaction": "C_O–H_i(-3) + h⁺ → C_O–H_i(-2)", "centre": "attractive", "energy_released_eV": {"HSE06": 6.8, "DD-r²SCAN": 7.89, "HISS": 7.41, "r²SCAN": 6.08}, "barrier_rests_on_an_extended_curve_in": "HSE06, DD-r²SCAN and HISS", "barrier_on_the_curves_eV": {"HSE06": "over 2.5", "DD-r²SCAN": "over 2.5", "HISS": "over 2.5", "r²SCAN": "not found, as too few points count"}, "Marcus's_barrier_eV": {"HSE06": 2.07, "DD-r²SCAN": "over 2.5", "HISS": 2.32, "r²SCAN": 1.61}, "emitted_light_eV": {"HSE06": 4.74, "DD-r²SCAN": 5.78, "HISS": 5.32, "r²SCAN": 4.09}, "its_width_at_0_K_eV": {"HSE06": 0.67, "DD-r²SCAN": 0.65, "HISS": 0.65, "r²SCAN": 0.66}, "doubts_on_the_cross_section": "In HSE06 the capture releases over three times its relaxation energy, where one vibration gives far too little, and other routes usually take over. An attractive centre often captures much faster through its hydrogen-like states.", "direct_multiphonon_cross_section_at_300_K_cm²": {"HSE06": "under 1e-24", "DD-r²SCAN": "under 1e-24", "HISS": "under 1e-24"}, "in_HSE06": {"coupling_eV_per_u½Å": 0.013, "coupling_taken_at": "C_O–H_i(-3)", "Sommerfeld_factor_at_300_K": 46.0}}, "agreement_between_methods": {"the_level_lies": {"in the gap's upper half": "HSE06, DD-r²SCAN, HISS and r²SCAN"}, "the_lower_barrier_on_the_curves_is": {"the electron's": "HSE06, DD-r²SCAN and HISS"}, "the_electron's_capture_is": {"not inverted": "HSE06, DD-r²SCAN, HISS and r²SCAN"}, "the_hole's_capture_is": {"inverted": "HSE06, DD-r²SCAN, HISS and r²SCAN"}, "range_of_λ_among_the_hybrids_as_percent_of_its_mean": 7}, "atoms_in_HSE06": {"orbital_that_takes_the_carrier": "By Löwdin's projections at x = 0.5 and one k-point, which can make like atoms differ, it has 45% on C1 (mostly p), 20% on H1 (mostly s) and 6% on Al1 (mostly p), and 1% on the half of the atoms that is furthest from the defect.", "bonds_and_near_distances_that_change_most_Å_from_-2_to_-3": ["C1–H1 1.577 → 2.382", "Al3–O6 2.103 → 2.547", "Al3–O7 2.067 → 2.508", "Al3–O8 2.000 → 2.381", "Al3–H1 1.863 → 1.573", "Al1–H1 1.806 → 1.562"], "columns": "atom | place at x = 0, in Å from the defect's middle | move to x = 1, in Å | moments at x = 0 and 1, in μB | Bader charges likewise", "nearest_atoms": ["C1 | -0.29 0.55 -0.49 | -0.07 0.12 -0.11 | 0.26 0.00 | -2.62 -2.98", "H1 | 0.29 -0.55 0.49 | 0.23 -0.56 0.23 | 0.18 0.00 | -0.39 -0.81", "Al1 | 0.43 -0.89 2.26 | 0.01 -0.04 0.01 | 0.13 0.00 | 2.55 2.56", "Al2 | -1.97 0.43 0.29 | 0.02 0.02 -0.03 | 0.03 0.00 | 2.53 2.53", "Al3 | 0.45 -0.96 -1.32 | -0.01 0.02 0.47 | 0.05 0.00 | 2.54 2.48", "Al4 | 0.38 1.83 0.79 | -0.01 -0.01 -0.07 | 0.03 0.00 | 2.55 2.54", "Al5 | 0.49 1.73 -1.81 | -0.01 -0.03 -0.09 | 0.05 0.00 | 2.55 2.54", "O1 | 1.48 0.58 1.73 | -0.02 -0.01 -0.02 | 0.04 0.00 | -1.74 -1.74", "O2 | -1.38 -0.87 1.75 | 0.01 0.02 -0.01 | 0.04 0.00 | -1.74 -1.73", "O3 | 2.20 -1.06 -0.56 | 0.06 0.01 0.00 | 0.01 0.00 | -1.74 -1.74", "O4 | -0.52 -2.40 -0.56 | -0.03 -0.06 0.00 | 0.01 0.00 | -1.74 -1.74", "O5 | 1.22 -2.49 1.65 | 0.09 -0.12 0.10 | 0.05 0.00 | -1.74 -1.73", "O6 | 1.23 0.32 -2.79 | 0.03 0.06 -0.07 | 0.00 0.00 | -1.74 -1.73", "O7 | -1.02 -0.99 -2.77 | -0.06 -0.01 -0.06 | 0.00 0.00 | -1.73 -1.72", "O8 | 1.19 -2.21 -2.70 | 0.01 -0.01 -0.01 | 0.00 0.00 | -1.73 -1.72"]}, "curves_in_HSE06": {"columns": "x | Q in u½Å | the cell's energy in eV above its own minimum, of C_O–H_i(-2) | of C_O–H_i(-3). Brackets mark a point that the curve leaves out, as one charge's electrons are changing their state there or before it, and a dash one that wasn't obtained.", "points": ["-0.54 | -1.67 | 0.384 | (2.805)", "-0.26 | -0.79 | 0.142 | (2.772)", "0.00 | 0.00 | 0.000 | (2.281)", "0.17 | 0.52 | 0.060 | 1.692", "0.33 | 1.03 | 0.232 | 1.096", "0.50 | 1.55 | 0.496 | 0.613", "0.67 | 2.06 | 0.832 | 0.269", "0.83 | 2.58 | 1.226 | 0.066", "1.00 | 3.09 | 1.667 | 0.000", "1.24 | 3.84 | 2.389 | 0.136", "1.51 | 4.67 | 3.329 | 0.600", "1.78 | 5.50 | (4.470) | 1.406", "2.06 | 6.36 | – | 2.609"]}, "host_crystal": {"primitive_cell_Å": ["-4.7596 0.0000 0.0000", "2.3798 -4.1219 0.0000", "-2.3798 1.3740 4.3321"], "supercell_matrix": [[-2, -3, -1], [0, 2, -1], [3, 0, -1]], "nearest_image_Å": 12.7, "means_over_directions_in_r²SCAN": {"optical_permittivity": 3.1, "static_permittivity": 10.1, "mean_longitudinal_optical_phonon_meV": 108}, "masses_of_one_band_and_valley_in_HSE06": {"electron": {"density_of_states": 0.38, "harmonic_mean": 0.38}, "hole": {"density_of_states": 2.1, "harmonic_mean": 0.9}}}, "notes_on_the_results": {"notes_with_values_in_HSE06_unless_they_name_another_method": ["C_O–H_i(-2) is never the lowest charge (a negative U), by at least 1.69 eV: -1 and -3 are equal at 7.83 eV from the valence band's edge.", "This C_O–H_i(-3) lies 0.66 eV above the lowest that was found at that charge, and so is metastable. The level between the two charges' lowest states is at 6.14 eV from the valence band's edge.", "In the search for starts this pair at -3 lay above its separated parts at every Fermi level, so there it isn't bound, and would last only while they can't move.", "In HSE06 the curves leave out one or more points at or between the minima, from where the energy or slope breaks from their trend, so barriers beyond that are less sure.", "In HSE06, DD-r²SCAN, HISS and r²SCAN an atom moves by over 0.6 Å, so one straight vibration describes the change only roughly."]}, "run_times": ["HSE06 relaxation and search for lower electronic states in our DFT code, 4 runs (191 atoms): 19 to 28 s each on one H100.", "HSE06 in our DFT code: both charges' relaxations, the points of both curves, and the searches for lower electronic states (191 atoms): 172 s on one H100.", "HSE06 relaxation of the perfect supercell, and band edges in the primitive cell, in our DFT code (190 atoms): 22 s on one H200.", "HSE06 electron–phonon couplings with the band edges in our DFT code (191 atoms): 110 s on one H100.", "DD-r²SCAN in our DFT code: both charges' relaxations, the points of both curves, and the searches for lower electronic states (191 atoms): 214 s on one H100.", "DD-r²SCAN relaxation of the perfect supercell, and band edges in the primitive cell, in our DFT code (190 atoms): 14 s on one H200.", "HISS in our DFT code: both charges' relaxations, the points of both curves, and the searches for lower electronic states (191 atoms): 315 s on one H100.", "HISS relaxation of the perfect supercell, and band edges in the primitive cell, in our DFT code (190 atoms): 28 s on one H200.", "r²SCAN in our DFT code: both charges' relaxations, the points of both curves, and the searches for lower electronic states (191 atoms): 955 s on 32 vCPUs (AMD EPYC 9755).", "r²SCAN relaxation of the perfect supercell, and band edges in the primitive cell, in our DFT code (190 atoms): 12 s on 32 vCPUs (AMD EPYC)."]}